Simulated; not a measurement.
{"series": "A molecule breaks one of a surface atom's bonds (the etchant: NH₃; the proton's relay: none; the surface: Ge(110), with one H on each top Ge atom; the site: 1; the atom's end groups: H; the atom's bonds to the solid: 3; the kind of bond: one to the solid)", "what_changes": "the bond", "about": "These values are gathered from the members' own records, and the series may have further members that aren't given here. A pair of members is compared in the methods that have both. The methods disagree on it if two put it in opposite orders, each by more than any stated margin, and it's otherwise too close to tell if one is within that margin. Signs are counted likewise. A percentage is null where the mean size is within the margin. Agreement between methods doesn't show that they're right.", "quantities": [{"quantity": "the barrier from the lowest earlier minimum on the surface to the saddle, in eV", "methods_and_checks": ["Plane-wave PAW DFT on slabs in VASP 6.6.1, with no zero-point terms. A learned potential proposed the structures, r²SCAN+rVV10 converged them, and any other method is a single point on those. Where 17 saddles from the same search were set against experiments, mostly for small molecules on silicon and metals, r²SCAN+rVV10's energy from the gas was off by 0.38 eV on average (70% of their mean size), and too low in 16. Against seven measured activation energies of eliminations from silanes, halodisilanes and germanes in the gas, r²SCAN+rVV10 with zero-point terms was off by 0.18 eV on average (8%), and missed our mark on the changes between like reactions (0.28 eV off, or about 100% of their mean size). On those molecules ωB97M-V (7%) and CCSD(T) (5%) met our marks. The highest step of one atom's removal didn't predict the measured activation energies of eight whole etches of Si and SiO₂, and missed our mark. Three of those, all by halogens or their atoms, had a stage for which no path to a stable product was found, and the other five were off by 0.8 eV on average (about 80%). These checks, and any counts of repeated searches, are from calculations in our DFT code, another code. The quickest 26 of 28 steps that were searched afresh in both codes had the same sort of outcome, though in one a search found only a part of the path. Their r²SCAN+rVV10 barriers and other energies differed by a mean 0.018 eV (under 2%), and by at most 0.05 eV but for two reaction energies (0.13 and 0.28 eV), whose searches probably found different products. The other 2 weren't compared. RPBE has no dispersion term, so can put a state that dispersion binds, as it does a large adsorbed molecule, far too high. The methods' agreement is therefore also counted without it. A value “on a cluster” is a hybrid's on the slab, corrected to the named method on a cluster that is cut from it, and so isn't independent of that hybrid's."], "members": [{"member": "to *Ge (a back bond)", "r²SCAN+rVV10": 1.37, "HSE06-D3(BJ)": 1.48, "rev-vdW-DF2": 1.25, "RPBE": 1.48, "ωB97M-V on a cluster": 1.56}, {"member": "to *GeH (a chain bond)", "r²SCAN+rVV10": 1.89, "HSE06-D3(BJ)": 1.96, "rev-vdW-DF2": 1.86, "RPBE": 2.23, "ωB97M-V on a cluster": 2.05}], "agreement": {"margin": 0.03, "all methods but RPBE and ωB97M-V on a cluster": {"on_each_member's_sign": {"agree": 2, "disagree": 0}, "on_each_pair's_order": {"agree": 1, "disagree": 0}}, "all methods": {"on_each_member's_sign": {"agree": 2, "disagree": 0}, "on_each_pair's_order": {"agree": 1, "disagree": 0}}, "HSE06-D3(BJ) against r²SCAN+rVV10": {"on_each_member's_sign": {"agree": 2, "disagree": 0}, "on_each_pair's_order": {"agree": 1, "disagree": 0}, "mean_difference": 0.09, "mean_absolute_difference_as_percent_of_the_mean_size": 5.5, "mean_absolute_difference_in_changes_between_members_as_percent_of_their_mean_size": 7.7}, "rev-vdW-DF2 against r²SCAN+rVV10": {"on_each_member's_sign": {"agree": 2, "disagree": 0}, "on_each_pair's_order": {"agree": 1, "disagree": 0}, "mean_difference": -0.075, "mean_absolute_difference_as_percent_of_the_mean_size": 4.6, "mean_absolute_difference_in_changes_between_members_as_percent_of_their_mean_size": 17.3}, "RPBE against r²SCAN+rVV10": {"on_each_member's_sign": {"agree": 2, "disagree": 0}, "on_each_pair's_order": {"agree": 1, "disagree": 0}, "mean_difference": 0.225, "mean_absolute_difference_as_percent_of_the_mean_size": 13.8, "mean_absolute_difference_in_changes_between_members_as_percent_of_their_mean_size": 44.2}, "ωB97M-V on a cluster against r²SCAN+rVV10": {"on_each_member's_sign": {"agree": 2, "disagree": 0}, "on_each_pair's_order": {"agree": 1, "disagree": 0}, "mean_difference": 0.175, "mean_absolute_difference_as_percent_of_the_mean_size": 10.7, "mean_absolute_difference_in_changes_between_members_as_percent_of_their_mean_size": 5.8}}}, {"quantity": "the largest rise on the whole way from the reactants to the products, any desorption included, in eV", "methods_and_checks": ["Plane-wave PAW DFT on slabs in VASP 6.6.1, with no zero-point terms. A learned potential proposed the structures, r²SCAN+rVV10 converged them, and any other method is a single point on those. Where 17 saddles from the same search were set against experiments, mostly for small molecules on silicon and metals, r²SCAN+rVV10's energy from the gas was off by 0.38 eV on average (70% of their mean size), and too low in 16. Against seven measured activation energies of eliminations from silanes, halodisilanes and germanes in the gas, r²SCAN+rVV10 with zero-point terms was off by 0.18 eV on average (8%), and missed our mark on the changes between like reactions (0.28 eV off, or about 100% of their mean size). On those molecules ωB97M-V (7%) and CCSD(T) (5%) met our marks. The highest step of one atom's removal didn't predict the measured activation energies of eight whole etches of Si and SiO₂, and missed our mark. Three of those, all by halogens or their atoms, had a stage for which no path to a stable product was found, and the other five were off by 0.8 eV on average (about 80%). These checks, and any counts of repeated searches, are from calculations in our DFT code, another code. The quickest 26 of 28 steps that were searched afresh in both codes had the same sort of outcome, though in one a search found only a part of the path. Their r²SCAN+rVV10 barriers and other energies differed by a mean 0.018 eV (under 2%), and by at most 0.05 eV but for two reaction energies (0.13 and 0.28 eV), whose searches probably found different products. The other 2 weren't compared. RPBE has no dispersion term, so can put a state that dispersion binds, as it does a large adsorbed molecule, far too high. The methods' agreement is therefore also counted without it. A value “on a cluster” is a hybrid's on the slab, corrected to the named method on a cluster that is cut from it, and so isn't independent of that hybrid's."], "members": [{"member": "to *Ge (a back bond)", "r²SCAN+rVV10": 1.37, "HSE06-D3(BJ)": 1.48, "rev-vdW-DF2": 1.25, "RPBE": 1.54, "ωB97M-V on a cluster": 1.56}, {"member": "to *GeH (a chain bond)", "r²SCAN+rVV10": 1.89, "HSE06-D3(BJ)": 1.96, "rev-vdW-DF2": 1.86, "RPBE": 2.28, "ωB97M-V on a cluster": 2.05}], "agreement": {"margin": 0.03, "all methods but RPBE and ωB97M-V on a cluster": {"on_each_member's_sign": {"agree": 2, "disagree": 0}, "on_each_pair's_order": {"agree": 1, "disagree": 0}}, "all methods": {"on_each_member's_sign": {"agree": 2, "disagree": 0}, "on_each_pair's_order": {"agree": 1, "disagree": 0}}, "HSE06-D3(BJ) against r²SCAN+rVV10": {"on_each_member's_sign": {"agree": 2, "disagree": 0}, "on_each_pair's_order": {"agree": 1, "disagree": 0}, "mean_difference": 0.09, "mean_absolute_difference_as_percent_of_the_mean_size": 5.5, "mean_absolute_difference_in_changes_between_members_as_percent_of_their_mean_size": 7.7}, "rev-vdW-DF2 against r²SCAN+rVV10": {"on_each_member's_sign": {"agree": 2, "disagree": 0}, "on_each_pair's_order": {"agree": 1, "disagree": 0}, "mean_difference": -0.075, "mean_absolute_difference_as_percent_of_the_mean_size": 4.6, "mean_absolute_difference_in_changes_between_members_as_percent_of_their_mean_size": 17.3}, "RPBE against r²SCAN+rVV10": {"on_each_member's_sign": {"agree": 2, "disagree": 0}, "on_each_pair's_order": {"agree": 1, "disagree": 0}, "mean_difference": 0.28, "mean_absolute_difference_as_percent_of_the_mean_size": 17.2, "mean_absolute_difference_in_changes_between_members_as_percent_of_their_mean_size": 42.3}, "ωB97M-V on a cluster against r²SCAN+rVV10": {"on_each_member's_sign": {"agree": 2, "disagree": 0}, "on_each_pair's_order": {"agree": 1, "disagree": 0}, "mean_difference": 0.175, "mean_absolute_difference_as_percent_of_the_mean_size": 10.7, "mean_absolute_difference_in_changes_between_members_as_percent_of_their_mean_size": 5.8}}}, {"quantity": "the saddle's energy from the gas, in eV", "methods_and_checks": ["Plane-wave PAW DFT on slabs in VASP 6.6.1, with no zero-point terms. A learned potential proposed the structures, r²SCAN+rVV10 converged them, and any other method is a single point on those. Where 17 saddles from the same search were set against experiments, mostly for small molecules on silicon and metals, r²SCAN+rVV10's energy from the gas was off by 0.38 eV on average (70% of their mean size), and too low in 16. Against seven measured activation energies of eliminations from silanes, halodisilanes and germanes in the gas, r²SCAN+rVV10 with zero-point terms was off by 0.18 eV on average (8%), and missed our mark on the changes between like reactions (0.28 eV off, or about 100% of their mean size). On those molecules ωB97M-V (7%) and CCSD(T) (5%) met our marks. The highest step of one atom's removal didn't predict the measured activation energies of eight whole etches of Si and SiO₂, and missed our mark. Three of those, all by halogens or their atoms, had a stage for which no path to a stable product was found, and the other five were off by 0.8 eV on average (about 80%). These checks, and any counts of repeated searches, are from calculations in our DFT code, another code. The quickest 26 of 28 steps that were searched afresh in both codes had the same sort of outcome, though in one a search found only a part of the path. Their r²SCAN+rVV10 barriers and other energies differed by a mean 0.018 eV (under 2%), and by at most 0.05 eV but for two reaction energies (0.13 and 0.28 eV), whose searches probably found different products. The other 2 weren't compared. RPBE has no dispersion term, so can put a state that dispersion binds, as it does a large adsorbed molecule, far too high. The methods' agreement is therefore also counted without it. A value “on a cluster” is a hybrid's on the slab, corrected to the named method on a cluster that is cut from it, and so isn't independent of that hybrid's."], "members": [{"member": "to *Ge (a back bond)", "r²SCAN+rVV10": 1.2, "HSE06-D3(BJ)": 1.32, "rev-vdW-DF2": 1.09, "RPBE": 1.54, "ωB97M-V on a cluster": 1.41}, {"member": "to *GeH (a chain bond)", "r²SCAN+rVV10": 1.72, "HSE06-D3(BJ)": 1.8, "rev-vdW-DF2": 1.69, "RPBE": 2.28, "ωB97M-V on a cluster": 1.88}], "agreement": {"margin": 0.03, "all methods but RPBE and ωB97M-V on a cluster": {"on_each_member's_sign": {"agree": 2, "disagree": 0}, "on_each_pair's_order": {"agree": 1, "disagree": 0}}, "all methods": {"on_each_member's_sign": {"agree": 2, "disagree": 0}, "on_each_pair's_order": {"agree": 1, "disagree": 0}}, "HSE06-D3(BJ) against r²SCAN+rVV10": {"on_each_member's_sign": {"agree": 2, "disagree": 0}, "on_each_pair's_order": {"agree": 1, "disagree": 0}, "mean_difference": 0.1, "mean_absolute_difference_as_percent_of_the_mean_size": 6.8, "mean_absolute_difference_in_changes_between_members_as_percent_of_their_mean_size": 7.7}, "rev-vdW-DF2 against r²SCAN+rVV10": {"on_each_member's_sign": {"agree": 2, "disagree": 0}, "on_each_pair's_order": {"agree": 1, "disagree": 0}, "mean_difference": -0.07, "mean_absolute_difference_as_percent_of_the_mean_size": 4.8, "mean_absolute_difference_in_changes_between_members_as_percent_of_their_mean_size": 15.4}, "RPBE against r²SCAN+rVV10": {"on_each_member's_sign": {"agree": 2, "disagree": 0}, "on_each_pair's_order": {"agree": 1, "disagree": 0}, "mean_difference": 0.45, "mean_absolute_difference_as_percent_of_the_mean_size": 30.8, "mean_absolute_difference_in_changes_between_members_as_percent_of_their_mean_size": 42.3}, "ωB97M-V on a cluster against r²SCAN+rVV10": {"on_each_member's_sign": {"agree": 2, "disagree": 0}, "on_each_pair's_order": {"agree": 1, "disagree": 0}, "mean_difference": 0.185, "mean_absolute_difference_as_percent_of_the_mean_size": 12.7, "mean_absolute_difference_in_changes_between_members_as_percent_of_their_mean_size": 9.6}}}, {"quantity": "the adsorption energy, in eV", "methods_and_checks": ["Plane-wave PAW DFT on slabs in VASP 6.6.1, with no zero-point terms. A learned potential proposed the structures, r²SCAN+rVV10 converged them, and any other method is a single point on those. Where 17 saddles from the same search were set against experiments, mostly for small molecules on silicon and metals, r²SCAN+rVV10's energy from the gas was off by 0.38 eV on average (70% of their mean size), and too low in 16. Against seven measured activation energies of eliminations from silanes, halodisilanes and germanes in the gas, r²SCAN+rVV10 with zero-point terms was off by 0.18 eV on average (8%), and missed our mark on the changes between like reactions (0.28 eV off, or about 100% of their mean size). On those molecules ωB97M-V (7%) and CCSD(T) (5%) met our marks. The highest step of one atom's removal didn't predict the measured activation energies of eight whole etches of Si and SiO₂, and missed our mark. Three of those, all by halogens or their atoms, had a stage for which no path to a stable product was found, and the other five were off by 0.8 eV on average (about 80%). These checks, and any counts of repeated searches, are from calculations in our DFT code, another code. The quickest 26 of 28 steps that were searched afresh in both codes had the same sort of outcome, though in one a search found only a part of the path. Their r²SCAN+rVV10 barriers and other energies differed by a mean 0.018 eV (under 2%), and by at most 0.05 eV but for two reaction energies (0.13 and 0.28 eV), whose searches probably found different products. The other 2 weren't compared. RPBE has no dispersion term, so can put a state that dispersion binds, as it does a large adsorbed molecule, far too high. The methods' agreement is therefore also counted without it. A value “on a cluster” is a hybrid's on the slab, corrected to the named method on a cluster that is cut from it, and so isn't independent of that hybrid's."], "members": [{"member": "to *Ge (a back bond)", "r²SCAN+rVV10": -0.16, "HSE06-D3(BJ)": -0.16, "rev-vdW-DF2": -0.16, "RPBE": 0.06, "ωB97M-V on a cluster": -0.14}, {"member": "to *GeH (a chain bond)", "r²SCAN+rVV10": -0.16, "HSE06-D3(BJ)": -0.16, "rev-vdW-DF2": -0.16, "RPBE": 0.05, "ωB97M-V on a cluster": -0.17}], "agreement": {"margin": 0.03, "all methods but RPBE and ωB97M-V on a cluster": {"on_each_member's_sign": {"agree": 2, "disagree": 0}, "on_each_pair's_order": {"agree": 0, "disagree": 0, "too_close_to_tell": 1}}, "all methods": {"on_each_member's_sign": {"agree": 0, "disagree": 2}, "on_each_pair's_order": {"agree": 0, "disagree": 0, "too_close_to_tell": 1}}, "HSE06-D3(BJ) against r²SCAN+rVV10": {"on_each_member's_sign": {"agree": 2, "disagree": 0}, "on_each_pair's_order": {"agree": 0, "disagree": 0, "too_close_to_tell": 1}, "mean_difference": 0.0, "mean_absolute_difference_as_percent_of_the_mean_size": 0.0, "mean_absolute_difference_in_changes_between_members_as_percent_of_their_mean_size": null}, "rev-vdW-DF2 against r²SCAN+rVV10": {"on_each_member's_sign": {"agree": 2, "disagree": 0}, "on_each_pair's_order": {"agree": 0, "disagree": 0, "too_close_to_tell": 1}, "mean_difference": 0.0, "mean_absolute_difference_as_percent_of_the_mean_size": 0.0, "mean_absolute_difference_in_changes_between_members_as_percent_of_their_mean_size": null}, "RPBE against r²SCAN+rVV10": {"on_each_member's_sign": {"agree": 0, "disagree": 2}, "on_each_pair's_order": {"agree": 0, "disagree": 0, "too_close_to_tell": 1}, "mean_difference": 0.215, "mean_absolute_difference_as_percent_of_the_mean_size": 134.4, "mean_absolute_difference_in_changes_between_members_as_percent_of_their_mean_size": null}, "ωB97M-V on a cluster against r²SCAN+rVV10": {"on_each_member's_sign": {"agree": 2, "disagree": 0}, "on_each_pair's_order": {"agree": 0, "disagree": 0, "too_close_to_tell": 1}, "mean_difference": 0.005, "mean_absolute_difference_as_percent_of_the_mean_size": 9.4, "mean_absolute_difference_in_changes_between_members_as_percent_of_their_mean_size": null}}}, {"quantity": "the reaction energy, in eV", "methods_and_checks": ["Plane-wave PAW DFT on slabs in VASP 6.6.1, with no zero-point terms. A learned potential proposed the structures, r²SCAN+rVV10 converged them, and any other method is a single point on those. Where 17 saddles from the same search were set against experiments, mostly for small molecules on silicon and metals, r²SCAN+rVV10's energy from the gas was off by 0.38 eV on average (70% of their mean size), and too low in 16. Against seven measured activation energies of eliminations from silanes, halodisilanes and germanes in the gas, r²SCAN+rVV10 with zero-point terms was off by 0.18 eV on average (8%), and missed our mark on the changes between like reactions (0.28 eV off, or about 100% of their mean size). On those molecules ωB97M-V (7%) and CCSD(T) (5%) met our marks. The highest step of one atom's removal didn't predict the measured activation energies of eight whole etches of Si and SiO₂, and missed our mark. Three of those, all by halogens or their atoms, had a stage for which no path to a stable product was found, and the other five were off by 0.8 eV on average (about 80%). These checks, and any counts of repeated searches, are from calculations in our DFT code, another code. The quickest 26 of 28 steps that were searched afresh in both codes had the same sort of outcome, though in one a search found only a part of the path. Their r²SCAN+rVV10 barriers and other energies differed by a mean 0.018 eV (under 2%), and by at most 0.05 eV but for two reaction energies (0.13 and 0.28 eV), whose searches probably found different products. The other 2 weren't compared. RPBE has no dispersion term, so can put a state that dispersion binds, as it does a large adsorbed molecule, far too high. The methods' agreement is therefore also counted without it. A value “on a cluster” is a hybrid's on the slab, corrected to the named method on a cluster that is cut from it, and so isn't independent of that hybrid's."], "members": [{"member": "to *Ge (a back bond)", "note": "It's to the lowest product found. The path's own is +0.86 eV in r²SCAN+rVV10.", "r²SCAN+rVV10": 0.79, "HSE06-D3(BJ)": 0.88, "rev-vdW-DF2": 0.74, "RPBE": 1.07}, {"member": "to *GeH (a chain bond)", "r²SCAN+rVV10": 1.2, "HSE06-D3(BJ)": 1.23, "rev-vdW-DF2": 1.22, "RPBE": 1.76, "ωB97M-V on a cluster": 1.16}], "agreement": {"margin": 0.03, "all methods but RPBE and ωB97M-V on a cluster": {"on_each_member's_sign": {"agree": 2, "disagree": 0}, "on_each_pair's_order": {"agree": 1, "disagree": 0}}, "all methods": {"on_each_member's_sign": {"agree": 2, "disagree": 0}, "on_each_pair's_order": {"agree": 1, "disagree": 0}}, "HSE06-D3(BJ) against r²SCAN+rVV10": {"on_each_member's_sign": {"agree": 2, "disagree": 0}, "on_each_pair's_order": {"agree": 1, "disagree": 0}, "mean_difference": 0.06, "mean_absolute_difference_as_percent_of_the_mean_size": 6.0, "mean_absolute_difference_in_changes_between_members_as_percent_of_their_mean_size": 14.6}, "rev-vdW-DF2 against r²SCAN+rVV10": {"on_each_member's_sign": {"agree": 2, "disagree": 0}, "on_each_pair's_order": {"agree": 1, "disagree": 0}, "mean_difference": -0.015, "mean_absolute_difference_as_percent_of_the_mean_size": 3.5, "mean_absolute_difference_in_changes_between_members_as_percent_of_their_mean_size": 17.1}, "RPBE against r²SCAN+rVV10": {"on_each_member's_sign": {"agree": 2, "disagree": 0}, "on_each_pair's_order": {"agree": 1, "disagree": 0}, "mean_difference": 0.42, "mean_absolute_difference_as_percent_of_the_mean_size": 42.2, "mean_absolute_difference_in_changes_between_members_as_percent_of_their_mean_size": 68.3}}}]}